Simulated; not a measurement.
{"formula": "AgPdSe2", "space_group": "R3m", "property": "relaxed structure and formation energy", "method": {"name": "r²SCAN", "program": "dft", "known_error": "On compounds other than oxides and halides in our tests, it missed measured formation enthalpies by 0.06 eV per atom and volumes by 1.6% on average. Its competing phases and elements may have used any of our builds. Put on one zero, their energies agreed within 0.13 meV per atom in nine of ten, but about one magnetic run in fifty ended in another state."}, "notes": ["A learned potential took the relaxation's first steps, and DFT finished it. No distortion of lower symmetry was looked for, except any that an order of spins or orbitals brings, so the crystal may be unstable against one.", "The hull is built from a list of measured and predicted phases of these elements, in the same method. Most of those were relaxed by a learned potential and then loosely by DFT, which in a few left the potential's cell as it was.", "In our tests the cohesive energies of 22 transition metals missed by 0.4 eV per atom on average, and a compound carries its elements' errors in proportion.", "The states at the Fermi level are averaged over about 0.1 eV.", "A label such as Se1 counts that element's sites, in the structure's order.", "The formation energy is relative to fcc Ag, fcc Pd (ferromagnetic in r²SCAN, unlike the real metal; the moments lower that metal by about 10 meV per Pd atom) and trigonal Se.", "Our list of phases has no other structure of this formula, so none was compared."], "values": {"formation_energy_eV_per_atom": -0.184, "energy_above_hull_meV_per_atom": 90, "cohesive_energy_eV_per_atom": 3.19, "band_gap_eV": 0.0, "states_at_fermi_level_per_eV_per_atom": 0.44, "unenhanced_sommerfeld_coefficient_mJ_per_K2_per_mol_of_atoms": 1.03, "density_g_per_cm3": 7.76, "volume_Å3_per_atom": 19.92, "magnetic_order": "none", "dimensions_of_bonding": 3, "is_polar": true, "nearest_neighbours_Å": {"Pd–Se": 2.56, "Ag–Se": 2.86}, "neighbours": {"Ag": "6 Se (3 at 2.86 and 3 at 2.87 Å) [AgSe₆ trigonal prism]", "Pd": "6 Se (3 at 2.56 and 3 at 2.59 Å) [PdSe₆ octahedron, angles 87 to 94°]", "Se1": "3 Pd at 2.59 Å and 3 Ag at 2.87 Å", "Se2": "3 Pd at 2.56 Å and 3 Ag at 2.86 Å"}, "shortest_distances_of_other_pairs_Å": {"Ag–Pd": 3.23, "Ag–Ag": 3.75, "Pd–Pd": 3.75}, "lowest_mixture_of_other_formulas": [{"formula": "PdSe2", "space_group": "Pbca", "share_of_atoms": 0.375, "formation_energy_eV_per_atom": -0.325, "structure_is_from": "the Materials Project"}, {"formula": "Ag2Pd3Se4", "space_group": "P2_1/c", "share_of_atoms": 0.375, "formation_energy_eV_per_atom": -0.317, "structure_is_from": "our own calculations"}, {"formula": "Ag2Se", "space_group": "P2_12_12_1", "share_of_atoms": 0.25, "formation_energy_eV_per_atom": -0.132, "structure_is_from": "the Materials Project"}], "energy_above_that_mixture_meV_per_atom": 90}, "structure": {"cell": {"a": 3.753, "c": 19.594}, "sites": [["Ag", "3a", 0, 0, 0], ["Pd", "3a", 0, 0, 0.1647], ["Se", "3a", 0, 0, 0.5709], ["Se", "3a", 0, 0, 0.7616]], "relaxed_in": "r²SCAN", "before_relaxation": {"source": "a calculated one from the Alexandria database", "space_group": "R3m", "cell": {"a": 3.815, "c": 19.42}, "sites": [["Ag", "3a", 0, 0, 0], ["Pd", "3a", 0, 0, 0.164], ["Se", "3a", 0, 0, 0.5704], ["Se", "3a", 0, 0, 0.7615]]}}, "notes_on_the_results": {"notes": ["Through its 6 Se, Ag shares a face with 1 Pd, edges with 6 Ag and 3 Pd, and corners with 9 Pd. Through its 6 Se, Pd shares a face with 1 Ag, edges with 3 Ag and 6 Pd, and corners with 9 Ag.", "No lower state came from starting with parallel or opposed spins."]}, "run_times": {"relaxation_and_ground_state": ["The learned potential PET-MAD, first guess at the structure, which DFT may not use (4 atoms): 13 s on 4 vCPUs (AMD EPYC).", "r²SCAN single point, 7 runs: from 10 s (4 atoms, 512 k-points, light settings) to 36 s (8 atoms, 256 k-points, spin-polarised, light settings) on 4 vCPUs (Intel Xeon), summing to 2.0 min.", "r²SCAN single point, 2 runs (8 atoms, spin-polarised, light settings): 27 s (250 k-points) and 27 s (256 k-points) on 16 vCPUs (Intel Xeon).", "r²SCAN relaxation (4 atoms, 500 k-points, 5 steps): 23 s on 4 vCPUs (Intel Xeon).", "r²SCAN relaxation (4 atoms, 2,916 k-points, 5 steps): 34 s on 16 vCPUs (Intel Xeon).", "r²SCAN single point with band energies (4 atoms, 578 k-points, bands at 300 k-points): 37 s on 4 vCPUs (Intel Xeon).", "Together these used 36 vCPU-minutes."]}}